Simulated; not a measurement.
{"formula": "ScNiSb", "space_group": "F-43m", "property": "Seebeck coefficient against doping and temperature", "of": {"carriers": "electrons"}, "method": {"name": "Boltzmann equation at a constant relaxation time, on r²SCAN's bands with spin–orbit coupling", "program": "The DFT code and BoltzTraP2 26.3.1", "known_error": "In our tests on 18 doped crystals with gaps under 1 eV in r²SCAN, it missed 76 measured coefficients by 24 μV/K in the median, and nine in ten by under 100."}, "notes": ["BoltzTraP2 interpolated the bands from 185 k-points that symmetry leaves distinct, and misses further points near the edges by about 1 meV.", "In an intermetallic compound of a transition metal, HSE06 can make the gap far too wide.", "The undoped values hang on the gap, and the coefficient above all on the assumption that electrons and holes have the same relaxation time. At 300 K they hold only for a perfect crystal, since a real one's defects can outnumber so few carriers.", "Each mass is that of one parabolic band with as many electrons and the same conductivity or Seebeck coefficient. Those are of the electrons alone, and count the undoped crystal's own among them.", "While one sign of carrier conducts, the coefficient depends on how the relaxation time changes with energy, and not on its length. The second set of values has scattering in proportion to the density of states, which in doped crystals missed measurements by more, nearly always falling short, and sometimes had the wrong sign.", "Doping only moves the Fermi level in the static crystal's bands, which is crude at 10²¹ per cm³. Phonon drag and polarons are left out, and whether the crystal can be so doped or so heated isn't calculated."], "caution": "Some of these results are doubtful; see the notes after them.", "values": {"net_doping_per_cm3": [1e+18, 1e+19, 1e+20, 1e+21], "seebeck_coefficient_microvolt_per_K": {"300 K": [-594, -416, -222, -67], "600 K": [17, -228, -295, -120], "900 K": [25, -18, -250, -158]}, "seebeck_coefficient_with_scattering_by_density_of_states_microvolt_per_K": {"300 K": [-505, -379, -190, -51], "600 K": [206, 11, -253, -95], "900 K": [146, 123, -126, -126]}, "conductivity_over_relaxation_time_1e18_per_ohm_m_s": {"300 K": [0.036, 0.36, 3.6, 37], "600 K": [0.55, 0.63, 3.7, 37], "900 K": [2.9, 2.8, 4.5, 37]}, "undoped_seebeck_coefficient_microvolt_per_K": {"300 K": 112, "600 K": 50, "900 K": 29}, "undoped_seebeck_coefficient_with_scattering_by_density_of_states_microvolt_per_K": {"300 K": 440, "600 K": 222, "900 K": 148}, "undoped_conductivity_over_relaxation_time_1e18_per_ohm_m_s": {"300 K": 0.0083, "600 K": 0.55, "900 K": 2.9}, "undoped_carriers_of_each_sign_per_cm3": {"300 K": 8.8e+16, "600 K": 6.1e+18, "900 K": 3.2e+19}, "fermi_level_above_the_conduction_band_bottom_eV": {"300 K": [-0.12, -0.06, 0.01, 0.14], "600 K": [-0.19, -0.16, -0.05, 0.13], "900 K": [-0.21, -0.2, -0.11, 0.11]}, "conductivity_mass_in_electron_masses": {"300 K": [0.79, 0.79, 0.78, 0.76], "600 K": [0.77, 0.77, 0.77, 0.76], "900 K": [0.77, 0.77, 0.77, 0.77]}, "seebeck_mass_in_electron_masses": {"300 K": [2.5, 2.5, 2.5, 2.3], "600 K": [2.4, 2.4, 2.4, 2.3], "900 K": [2.3, 2.3, 2.3, 2.2]}, "highest_power_factor_over_relaxation_time_1e10_W_per_m_K2_s": {"300 K": 21, "600 K": 54, "900 K": 91}, "doping_at_that_power_factor_per_cm3": {"300 K": 3e+20, "600 K": 7e+20, "900 K": 1e+21}, "seebeck_coefficient_at_that_power_factor_microvolt_per_K": {"300 K": -138, "600 K": -144, "900 K": -158}, "gap_of_these_bands_eV": 0.33}, "structure": {"cell": {"a": 6.077}, "sites": [["Sc", "4a", 0, 0, 0], ["Ni", "4c", 0.25, 0.25, 0.25], ["Sb", "4b", 0.5, 0.5, 0.5]], "relaxed_in": "r²SCAN", "starting_structure": "a calculated one from the Materials Project"}, "ground_state": {"method": "r²SCAN", "program": "dft", "energy_above_hull_meV_per_atom": 0, "magnetic_order": "none"}, "notes_on_the_results": {"notes": ["The undoped crystal's own electrons and holes change the coefficient by 10 μV/K or more up to 10¹⁸ per cm³ at 300 K, up to 10¹⁹ at 600 K and up to 10²⁰ at 900 K, and the second set's often at heavier doping and lower temperature too. Those values, of which some even have their sign reversed, hang on the gap, and on giving electrons and holes the same relaxation time. HSE06 gives these bands a gap of 0.35 eV.", "The bands have a gap of 0.33 eV, against a gap of 0.36 eV without spin–orbit coupling.", "Within 0.3 eV of their bottom, the conduction bands have minima at X (3 valleys). Valleys with a barrier of under 15 meV between them count as one.", "The highest power factor is sought among the dopings of 10¹⁷ to 10²¹ per cm³ that give the coefficient the carriers' own sign, and leave the Fermi level within 0.5 eV of the gap. At 900 K it is still rising at one of those limits.", "The remaining notes are on the crystal's structure and ground state.", "Without spin–orbit coupling, a narrow gap in r²SCAN of a compound of Sb, Te, Hg or Tl can be too wide as well as too narrow."]}, "run_times": {"this_property": ["r²SCAN+SOC single point with band energies, 4 runs (3 atoms, 7×7×7 k-mesh): from 10 s (bands at 5 k-points) to 18 s (bands at 95 k-points) on 4 vCPUs (AMD EPYC), summing to 57 s.", "BoltzTraP2, band interpolation and Boltzmann transport (3 atoms, 10 bands, 185 irreducible k-points): 22 s on 4 vCPUs (Intel Xeon).", "BoltzTraP2, band interpolation and search for valleys (3 atoms, 10 bands, 185 irreducible k-points): 31 s on 4 vCPUs (Intel Xeon).", "Together these used 7.3 vCPU-minutes."]}}